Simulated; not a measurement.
{"formula": "Cu12GeSi3", "space_group": "P4/mmm", "property": "orbital make-up of the electronic states", "method": {"name": "r²SCAN, with Löwdin's projections of the states", "program": "our DFT code", "known_error": "In our tests on 61 crystals, our DFT code and VASP agreed within 0.05 eV on a centre and 1 point on a share nine times in ten, but another choice of orbitals often changes a share by 10 to 60% of itself, and typically moves a centre by 0.1 eV, or by 0.3 for an early metal's d and 0.7 for a metal's p."}, "notes": ["Our DFT code projects the states on free atoms' orbitals, made orthogonal by Löwdin's method, and our own script averages over energy, so counts and shares are approximate.", "A shell's centre is the mean energy of the middle 80% of its filled states, over all its element's atoms, and its marks are the means around their 10% and 90% points. Its count includes its share of the bonds, so a formally empty shell has one too.", "Energies are from the Fermi level, and states are counted down to −12 eV, or −17 for Ge 4s, Ge 4p and Si 3p. A shell may have gaps between its marks, so its centre is a mean and needn't be a level. Weight in a distant band can pull a mark far out, and the centre too.", "Densities of states are of both spins, and are converged to about 5%, except beside narrow peaks and in dips. Those at the Fermi level are averaged over about 0.1 eV, so beside a steep edge they take in its tail.", "The rest of the states lies in shells that aren't named, such as most elements' outer s, or in no orbital, as between the atoms. Most metals' empty p shells aren't projected on, so their neighbours' counts and shares take in part of that weight."], "values": {"filled_shells": {"Cu 3d": {"electrons_per_atom": 9.7, "centre_eV": -3.65, "lower_mark_eV": -5.2, "upper_mark_eV": -2.4}, "Ge 4s": {"electrons_per_atom": 1.6, "centre_eV": -9.12, "lower_mark_eV": -11.7, "upper_mark_eV": -2.0}, "Ge 4p": {"electrons_per_atom": 3.4, "centre_eV": -4.32, "lower_mark_eV": -7.5, "upper_mark_eV": -0.7}, "Si 3p": {"electrons_per_atom": 3.4, "centre_eV": -4.5, "lower_mark_eV": -7.8, "upper_mark_eV": -0.7}}, "states_at_the_fermi_level_per_eV_per_atom": 0.26, "mean_states_per_eV_per_atom_in_ranges_from_the_fermi_level": {"−1.5 to 0 eV": 0.39, "−0.3 to 0 eV": 0.28, "0 to 0.3 eV": 0.28, "0 to 1.5 eV": 0.25}, "shares_at_the_fermi_level_percent": {"Si 3p": 31, "Cu 3d": 28, "Ge 4p": 11, "Ge 4s": 2, "the rest": 28}, "states_at_the_fermi_level_per_eV_per_atom_of_its_element": {"Cu 3d": 0.098, "Ge 4s": 0.092, "Ge 4p": 0.45, "Si 3p": 0.44}}, "structure": {"cell": {"a": 3.615, "c": 14.474}, "sites": [["Cu", "1a", 0, 0, 0], ["Cu", "1b", 0, 0, 0.5], ["Cu", "2g", 0, 0, 0.2535], ["Cu", "4i", 0, 0.5, 0.1306], ["Cu", "4i", 0, 0.5, 0.3766], ["Ge", "1c", 0.5, 0.5, 0], ["Si", "1d", 0.5, 0.5, 0.5], ["Si", "2h", 0.5, 0.5, 0.2528]], "relaxed_in": "r²SCAN", "starting_structure": "a calculated one from the Alexandria database"}, "ground_state": {"method": "r²SCAN", "program": "our DFT code", "energy_above_hull_meV_per_atom": 54, "magnetic_order": "none"}, "notes_on_the_results": {"notes": ["Within 1.5 eV of the Fermi level the density of states, per eV and atom and averaged over about 0.1 eV, is highest (0.66) at −1.45 eV. It stays above half of that from −1.68 to −0.53 eV, which reaches beyond those 1.5 eV. Within 1.5 eV of the Fermi level it is lowest (0.19) at the upper end of that range."]}, "run_times": {"this_property": ["Our DFT code, r²SCAN single point with density of states (16 atoms, 300 k-points, 1,620-point k-mesh for the density of states): 51 s on 16 vCPUs (Intel Xeon)."]}}